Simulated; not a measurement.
{"formula": "NbPd14Sb", "space_group": "P4/mmm", "property": "orbital make-up of the electronic states", "method": {"name": "r²SCAN, with Löwdin's projections of the states", "program": "our DFT code", "known_error": "In our tests on 61 crystals, our DFT code and VASP agreed within 0.05 eV on a centre and 1 point on a share nine times in ten, but another choice of orbitals often changes a share by 10 to 60% of itself, and typically moves a centre by 0.1 eV, or by 0.3 for an early metal's d and 0.7 for a metal's p."}, "notes": ["Our DFT code projects the states on free atoms' orbitals, made orthogonal by Löwdin's method, and our own script averages over energy, so counts and shares are approximate.", "A shell's centre is the mean energy of the middle 80% of its filled states, over all its element's atoms, and its marks are the means around their 10% and 90% points. Its count includes its share of the bonds, so a formally empty shell has one too.", "Energies are from the Fermi level, and states are counted down to −12 eV, or −17 for Nb 4d, Sb 5s and Sb 5p. A shell may have gaps between its marks, so its centre is a mean and needn't be a level. Weight in a distant band can pull a mark far out, and the centre too.", "Densities of states are of both spins, and are converged to about 5%, except beside narrow peaks and in dips. Those at the Fermi level are averaged over about 0.1 eV, so beside a steep edge they take in its tail.", "The rest of the states lies in shells that aren't named, such as most elements' outer s, or in no orbital, as between the atoms. Most metals' empty p shells aren't projected on, so their neighbours' counts and shares take in part of that weight.", "These states are calculated without spin–orbit coupling, which would split Sb 5p."], "values": {"filled_shells": {"Nb 4d": {"electrons_per_atom": 3.8, "centre_eV": -3.32, "lower_mark_eV": -5.3, "upper_mark_eV": -0.8}, "Pd 4d": {"electrons_per_atom": 9.3, "centre_eV": -2.71, "lower_mark_eV": -4.8, "upper_mark_eV": -0.7}, "Sb 5s": {"electrons_per_atom": 1.5, "centre_eV": -10.43, "lower_mark_eV": -11.4, "upper_mark_eV": -2.6}, "Sb 5p": {"electrons_per_atom": 3.1, "centre_eV": -5.03, "lower_mark_eV": -6.5, "upper_mark_eV": -1.4}}, "states_at_the_fermi_level_per_eV_per_atom": 0.77, "mean_states_per_eV_per_atom_in_ranges_from_the_fermi_level": {"−1.5 to 0 eV": 1.42, "−0.3 to 0 eV": 0.98, "0 to 0.3 eV": 0.52, "0 to 1.5 eV": 0.51}, "shares_at_the_fermi_level_percent": {"Pd 4d": 76, "Nb 4d": 7, "Sb 5p": 2, "Sb 5s": 1, "the rest": 14}, "states_at_the_fermi_level_per_eV_per_atom_of_its_element": {"Nb 4d": 0.88, "Pd 4d": 0.67, "Sb 5s": 0.092, "Sb 5p": 0.27}}, "structure": {"cell": {"a": 5.62, "c": 7.759}, "sites": [["Nb", "1a", 0, 0, 0], ["Pd", "1b", 0, 0, 0.5], ["Pd", "1d", 0.5, 0.5, 0.5], ["Pd", "2e", 0, 0.5, 0.5], ["Pd", "2f", 0, 0.5, 0], ["Pd", "8r", 0.247, 0.247, 0.2462], ["Sb", "1c", 0.5, 0.5, 0]], "relaxed_in": "r²SCAN", "starting_structure": "a calculated one from the Alexandria database"}, "ground_state": {"method": "r²SCAN", "program": "our DFT code", "energy_above_hull_meV_per_atom": 51, "magnetic_order": "none"}, "notes_on_the_results": {"notes": ["Within 1.5 eV of the Fermi level the density of states, per eV and atom and averaged over about 0.1 eV, is highest (1.86) at the lower end of that range. Within 1.5 eV of the Fermi level it is lowest (0.37) at +0.70 eV."]}, "run_times": {"this_property": ["Our DFT code, r²SCAN single point with density of states (16 atoms, 245 k-points, 1,296-point k-mesh for the density of states): 49 s on 16 vCPUs (Intel Xeon)."]}}